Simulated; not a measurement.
{"series": "Single impacts of Ar at 50 eV on TiN(100), along the normal, aimed at point 1 of an evenly scattered sequence", "what_changes": "the surface's ending or coverage, and with it the atoms at the aim", "about": "These values are gathered from the members' own records, and the series may have further members that aren't given here. A pair of members is compared in the methods that have both. The methods disagree on it if two put it in opposite orders, each by more than any stated margin, and it's otherwise too close to tell if one is within that margin. Signs are counted likewise. A percentage is null where the mean size is within the margin. Agreement between methods doesn't show that they're right.", "quantities": [{"quantity": "the share of its energy that the projectile takes away, in %", "methods_and_checks": ["Each value is from one trajectory of a neutral atom into a slab at rest, by Born–Oppenheimer dynamics in VASP in the functional that is named. It hasn't been checked against measurements. The periodic cells are small, which can change what leaves and the damage. Such cells were tested against much larger ones with Ar, on a learned potential. Where either cell lost an atom off its top, both lost as many in about 70%. The counts of broken bonds differed by 28% of their mean. Bonds are judged by distance."], "members": [{"member": "bare TiN(100)", "note": "In r²SCAN: The Ar is reflected, and keeps 7.13 eV (14.3% of its energy). Nothing else leaves within 370 fs. Once relaxed, atoms of the slab that have moved by over 1 Å: 2 N (the deepest began level with the host's top), of which 1 took a like atom's place. The furthest move is 2.95 Å. Bonds between its remaining atoms that are broken: 6 Ti–N. New ones: 3 Ti–N (2.03 to 2.23 Å).", "r²SCAN": 14.3}, {"member": "bare TiN(100), after adding 8.4 Cl per nm²", "note": "In r²SCAN: The Ar is reflected, and keeps 4.75 eV (9.5% of its energy). Nothing else leaves within 307 fs. Once relaxed, atoms of the slab that have moved by over 1 Å: 3 Cl (the deepest began 2.2 Å above the host's top). The furthest move is 2.50 Å. Bonds between its remaining atoms that are broken: 3 Ti–Cl. New ones: 3 Ti–Cl (2.22 to 2.24 Å).", "r²SCAN": 9.5}]}, {"quantity": "the projectile's greatest depth beneath the top layer of Ti atoms, in Å", "methods_and_checks": ["Each value is from one trajectory of a neutral atom into a slab at rest, by Born–Oppenheimer dynamics in VASP in the functional that is named. It hasn't been checked against measurements. That layer's height is the one above which the slab at rest has about one such atom per 30 Å²."], "members": [{"member": "bare TiN(100)", "note": "Its highest Ti, which is bonded to 5 N, lies 0.0 Å above that layer, and its highest atom of any kind 0.2 Å.", "r²SCAN": 0.45}, {"member": "bare TiN(100), after adding 8.4 Cl per nm²", "note": "Its highest Ti, which is bonded to 1 Cl and 5 N, lies 0.0 Å above that layer, and its highest atom of any kind 2.2 Å.", "r²SCAN": -0.04}]}, {"quantity": "the greatest kinetic energy of any of the slab's atoms, in eV", "methods_and_checks": ["Each value is from one trajectory of a neutral atom into a slab at rest, by Born–Oppenheimer dynamics in VASP in the functional that is named. It hasn't been checked against measurements."], "members": [{"member": "bare TiN(100)", "r²SCAN": 13.63}, {"member": "bare TiN(100), after adding 8.4 Cl per nm²", "r²SCAN": 10.49}]}, {"quantity": "the potential energy at the step with the greatest force on the projectile, in eV", "methods_and_checks": ["Single points in VASP on structures from one r²SCAN trajectory for each member, counted from the slab at rest and the projectile far away. All the methods share those structures, and what an impact leaves is partly chance, so their agreement doesn't make a jump between members a trend. No such energy has been checked against a measurement."], "members": [{"member": "bare TiN(100)", "r²SCAN": 23.13, "r²SCAN+rVV10": 22.91, "PBEsol": 21.78, "RPBE": 23.69}, {"member": "bare TiN(100), after adding 8.4 Cl per nm²", "r²SCAN": 21.49, "r²SCAN+rVV10": 21.2, "PBEsol": 19.93, "RPBE": 22.24}], "agreement": {"margin": 0.2, "all methods": {"on_each_member's_sign": {"agree": 2, "disagree": 0}, "on_each_pair's_order": {"agree": 1, "disagree": 0}}, "r²SCAN+rVV10 against r²SCAN": {"on_each_member's_sign": {"agree": 2, "disagree": 0}, "on_each_pair's_order": {"agree": 1, "disagree": 0}, "mean_difference": -0.255, "mean_absolute_difference_as_percent_of_the_mean_size": 1.1, "mean_absolute_difference_in_changes_between_members_as_percent_of_their_mean_size": 4.3}, "PBEsol against r²SCAN": {"on_each_member's_sign": {"agree": 2, "disagree": 0}, "on_each_pair's_order": {"agree": 1, "disagree": 0}, "mean_difference": -1.45, "mean_absolute_difference_as_percent_of_the_mean_size": 6.5, "mean_absolute_difference_in_changes_between_members_as_percent_of_their_mean_size": 12.8}, "RPBE against r²SCAN": {"on_each_member's_sign": {"agree": 2, "disagree": 0}, "on_each_pair's_order": {"agree": 1, "disagree": 0}, "mean_difference": 0.655, "mean_absolute_difference_as_percent_of_the_mean_size": 2.9, "mean_absolute_difference_in_changes_between_members_as_percent_of_their_mean_size": 11.6}}}, {"quantity": "the lasting energy of the relaxed slab and of all that left it, in eV", "methods_and_checks": ["Single points in VASP on structures from one r²SCAN trajectory for each member, counted from the slab at rest and the projectile far away. All the methods share those structures, and what an impact leaves is partly chance, so their agreement doesn't make a jump between members a trend. No such energy has been checked against a measurement. The periodic cells are small, which can change what leaves and the damage. Such cells were tested against much larger ones with Ar, on a learned potential. Where either cell lost an atom off its top, both lost as many in about 70%. The counts of broken bonds differed by 28% of their mean. Bonds are judged by distance."], "members": [{"member": "bare TiN(100)", "note": "One k-point couples the damage to its periodic images, so each method's value includes +0.20 eV, by which a shifted 2×2 mesh changes r²SCAN's on the same structures.", "r²SCAN": 4.74, "r²SCAN+rVV10": 4.82, "PBEsol": 4.87, "RPBE": 4.36}, {"member": "bare TiN(100), after adding 8.4 Cl per nm²", "note": "One k-point couples the damage to its periodic images, so each method's value includes -0.01 eV, by which a shifted 2×2 mesh changes r²SCAN's on the same structures.", "r²SCAN": 0.89, "r²SCAN+rVV10": 0.86, "PBEsol": 0.75, "RPBE": 0.99}], "agreement": {"margin": 0.3, "all methods": {"on_each_member's_sign": {"agree": 2, "disagree": 0}, "on_each_pair's_order": {"agree": 1, "disagree": 0}}, "r²SCAN+rVV10 against r²SCAN": {"on_each_member's_sign": {"agree": 2, "disagree": 0}, "on_each_pair's_order": {"agree": 1, "disagree": 0}, "mean_difference": 0.025, "mean_absolute_difference_as_percent_of_the_mean_size": 2.0, "mean_absolute_difference_in_changes_between_members_as_percent_of_their_mean_size": 2.9}, "PBEsol against r²SCAN": {"on_each_member's_sign": {"agree": 2, "disagree": 0}, "on_each_pair's_order": {"agree": 1, "disagree": 0}, "mean_difference": -0.005, "mean_absolute_difference_as_percent_of_the_mean_size": 4.8, "mean_absolute_difference_in_changes_between_members_as_percent_of_their_mean_size": 7.0}, "RPBE against r²SCAN": {"on_each_member's_sign": {"agree": 2, "disagree": 0}, "on_each_pair's_order": {"agree": 1, "disagree": 0}, "mean_difference": -0.14, "mean_absolute_difference_as_percent_of_the_mean_size": 8.5, "mean_absolute_difference_in_changes_between_members_as_percent_of_their_mean_size": 12.5}}}]}